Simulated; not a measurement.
{"formula": "CuInCr4S8", "space_group": "F-43m", "property": "core-level binding energy in X-ray photoemission", "of": {"line": "S 2p3/2"}, "method": {"name": "HSE06 without the valence electrons' spin–orbit coupling, with a core electron taken out of one atom in a supercell of 56 atoms, and the valence electrons relaxed (ΔSCF)", "program": "dft", "known_error": "In our tests without moments, this calculation in HSE06 missed 25 measured lines of B to Ti by 0.45 eV on average, mostly on the low side."}, "notes": ["The spins were started in the crystal's antiferromagnetic order.", "Counted from the valence band's top, an energy tells as much of that top as of the atom's charge, and a spectrum that is counted from the Fermi level would lie higher.", "The sites of S are numbered as the structure lists them, and a value without a site is the mean over its atoms.", "The energies are the calculation's own, with no measured line to set their scale. In the supercell, the DFT code's search for a lower state of the electrons was off. Satellites, vibrations and surfaces are left out.", "The remaining notes are on the crystal's structure and ground state.", "r²SCAN can choose the wrong magnetic order, or give one to a crystal that really has none."], "caution": "The crystal's structure or ground state is in some doubt; see the notes after the results.", "structure": {"cell": {"a": 10.073}, "sites": [["Cu", "4a", 0, 0, 0], ["In", "4c", 0.25, 0.25, 0.25], ["Cr", "16e", 0.6304, 0.6304, 0.6304], ["S", "16e", 0.3897, 0.3897, 0.3897], ["S", "16e", 0.8676, 0.8676, 0.8676]], "relaxed_in": "r²SCAN", "starting_structure": "a calculated one from the Materials Cloud three-dimensional crystals database, as copied in the data set Massive Atomic Diversity"}, "values": {"binding_energy_from_the_valence_band_top_eV": 160.6, "binding_energy_from_the_valence_band_top_by_site_eV": {"S1": 160.82, "S2": 160.39}, "counted_from": "the valence band's top"}, "ground_state": {"method": "r²SCAN", "program": "dft", "energy_above_hull_meV_per_atom": 0, "magnetic_order": "antiferromagnetic"}, "notes_on_the_results": {"notes": ["The same calculation in plain r²SCAN gives a mean of 163.04 eV. Part of that difference is the core's own, and alike in all of the element's crystals.", "The hole leaves the supercell charged. The DFT code adds 0.19 eV for its periodic images, with the electrons' permittivity of 10.5 to 10.8 that it gives in PBEsol+U.", "The remaining notes are on the crystal's structure and ground state.", "In its magnetic order, a distortion strains the crystal by up to 0.3% and shifts atoms by up to 0.01 Å, which is averaged out in the structure that is given.", "Without a U, the gap in r²SCAN of a compound with moments on an open d shell can be several times too narrow."]}, "run_times": {"this_property": ["HSE06 single point (28 atoms, 18 k-points, spin-polarised): 45 s on 16 vCPUs (AMD EPYC).", "PBEsol+U DFPT permittivity and Born charges with their ground state (28 atoms, 64 k-points, further k-points of its own for the field's response, spin-polarised): 78 s on 16 vCPUs (AMD EPYC).", "pydefect, image-charge correction: 2 s on 4 vCPUs (Intel Xeon).", "HSE06 ΔSCF core-level binding energy from a ground state and a core-hole run, 2 runs (56 atoms, 9 k-points, spin-polarised): 41 to 45 min each on 32 vCPUs (Intel Xeon).", "r²SCAN single point (28 atoms, 18 k-points, spin-polarised): 23 s on 4 vCPUs (AMD EPYC).", "r²SCAN ΔSCF core-level binding energy from a ground state and a core-hole run, 2 runs (56 atoms, 9 k-points, spin-polarised): 1.8 to 3.7 min each on 16 vCPUs.", "Together these used 48 vCPU-hours."]}}